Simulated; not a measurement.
{"material": "amorphous SiO₂/largely crystalline HfO₂ with an oxide layer of 50% Be and 50% Mg, at 10.9×10¹⁴ cations/cm²", "family": "thinner and thicker dipole layers between amorphous silica and largely crystalline hafnia", "design": {"dopant": "Be", "codopant": "Mg", "share": 50, "cations": 12}, "added_cations_1e14_per_cm2": {"Be": 5.44, "Mg": 5.44}, "method": "Learned potentials made this structure. NEP89 quenched the two films, and PET-MAD relaxed them, and then, with every mass set to 25 u, melted the middle of the stack at 5000 K, held it at 3200 K for 4.5 ps, cooled it to 1400 K in 9 ps and then to 100 K, and relaxed it. r²SCAN at 500 eV (PAW, Γ point, dipole correction) then relaxed it for up to 12 steps, towards 0.12 eV/Å. Atoms tagged 0 stayed where the potentials put them, and those tagged 2 moved as one body. The undoped stacks' and crystalline oxides' values were calculated beforehand in the DFT code, with the same PAW files. A threshold shift is the vacuum step of a blank, which is the same stack with a layer of HfO₂, less this stack's. The blank's layer has as many cations as this one. What HSE06 adds to the blank is taken from a blank with eight. No cell was tested for whether bonds still join the silica to the hafnia.", "check_against_measurements": "At this dose the method failed its check. With La, Al and Y, mean shifts from the blank were 0.37 V off, where predicting no shift gives 0.29, though the three came out in the measured order. From the stack with no layer, which wasn't the check's zero, they were 0.20 V off. The measured values were interpolated or scaled from other doses, and the other elements and quantities are unchecked at this one. No measured shift was compared for Be. Measured with Mg alone, in other stacks: −0.2 V (Ritzenthaler et al., ICICDT 2015) and −0.5 V (Sato et al., VLSI Symposium 2008), both at unknown doses.", "limits": "There is no silicon channel, gate metal or fixed charge, and the layer was put at the interface by hand. The potentials have no explicit long-range electrostatics. PET-MAD's energies favour large dipoles more than r²SCAN's do, so it probably exaggerates differences between layers. The slab's free faces can set its gap. The melt's height is fixed by an assumed volume for each oxide, which the added thickness mostly repeats.", "note": "This is one small glass. Its step scatters from glass to glass by 0.6 to 1.2 V, depending on the layer, so only the mean of many is a prediction. A state's shares are as the DFT code divides it among the atoms, and another division would give other shares.", "zero_of_the_shifts": "The blank only adds HfO₂ to HfO₂, which should shift nothing, yet its vacuum step lies 0.41 ± 0.05 V from that of the stack with no layer, for an unknown cause. So the zero of these shifts is unsure by about that much, and those from the blank were mostly more negative than the measured ones. This layer's mean shift is negative from the blank and positive from the stack with no layer, so the calculation doesn't show which way it moves a threshold.", "threshold_shift_of_all_cells_V": {"mean": -0.399, "standard_error": 0.084, "cells": 128, "mean_from_the_stack_with_no_layer": 0.011}, "r2SCAN": {"vacuum_step_hafnia_less_silica_eV": -2.688, "slab_gap_eV": 3.359, "highest_filled_state_shares": {"O": 0.93, "Si": 0.03, "Hf": 0.0, "Mg": 0.03, "Be": 0.0}, "lowest_empty_state_shares": {"O": 0.4, "Si": 0.0, "Hf": 0.6, "Mg": 0.0, "Be": 0.0}, "threshold_shift_V": 0.706, "largest_force_left_eV_per_angstrom": 0.096, "dopants": {"Be": {"effective_coordination_number": 3.14, "oxygen_bond_angstrom": 1.577, "share_of_its_oxygens_on_Si": 0.35, "share_of_its_oxygens_on_Hf": 0.65}, "Mg": {"effective_coordination_number": 4.23, "oxygen_bond_angstrom": 2.02, "share_of_its_oxygens_on_Si": 0.6, "share_of_its_oxygens_on_Hf": 0.5}}, "Si_O_Si_bridges": 40, "oxygens_on_one_Si": 16, "O_O_bonds": 0}, "structure_from_the_learned_potentials": {"cell_angstrom": [10.5, 10.5, 28.0], "elements": "O O O O Si O Si O O O O O Si O O Si Si Si O Si Si O O O Si O Si O O Si O O O Si O O O O O Si Si O O Si O O O O O Si Si O O O O O O Si Si O Si O O O Si Si O O Si O O Si O O Hf Hf O O O O O O O O O Hf Hf O Hf O Hf Hf Hf Hf O O Hf O Hf O O O O O O O O Hf Hf O Hf Hf Hf O O O Hf O O O O O O Hf O Hf O O O O O O Hf Hf O O O Hf O O O O Hf Hf Mg O O Mg Be Be O Mg Mg O O Be Mg Mg O Be Be O O O O O Be O", "tags": "101100001101111010111001000011101101111100010001011101000000111001010010112112121122211212111222212212111212222211222221211211111212212111122212111111111111111111111111", "positions_angstrom": [[2.776, 9.49, 11.754], [8.443, 6.073, 7.557], [4.367, 3.704, 11.924], [4.301, 9.902, 13.985], [9.724, 2.888, 8.039], [2.887, 0.908, 7.743], [4.263, 3.494, 6.711], [10.034, 6.24, 5.547], [1.056, 9.146, 9.697], [2.235, 10.278, 18.587], [4.219, 4.968, 6.044], [9.863, 6.577, 9.943], [3.598, 1.796, 8.981], [2.823, 4.966, 10.164], [0.972, 7.545, 11.761], [7.697, 0.242, 5.568], [4.218, 9.304, 12.473], [8.454, 5.959, 5.924], [4.526, 7.711, 12.536], [1.234, 8.348, 15.59], [2.906, 3.666, 11.14], [3.634, 6.554, 7.906], [2.22, 6.694, 5.742], [9.525, 2.561, 11.758], [1.938, 1.7, 6.657], [7.77, 4.581, 5.334], [6.352, 8.117, 5.828], [4.83, 7.526, 5.684], [7.744, 5.088, 9.948], [6.102, 0.418, 10.477], [4.188, 2.654, 14.201], [3.028, 2.708, 5.955], [8.92, 8.829, 8.724], [8.946, 5.548, 9.026], [8.655, 2.882, 6.851], [9.242, 1.855, 9.189], [5.246, 5.997, 9.923], [4.861, 5.374, 13.931], [2.738, 2.267, 10.287], [9.082, 1.354, 10.711], [7.491, 9.409, 8.211], [9.236, 10.458, 5.125], [0.541, 7.594, 7.642], [1.969, 8.415, 10.804], [6.641, 9.567, 5.096], [3.904, 3.24, 8.303], [10.012, 4.357, 8.673], [6.715, 9.77, 9.558], [6.643, 8.289, 7.411], [3.747, 6.195, 9.503], [5.092, 3.8, 13.404], [6.448, 7.675, 14.198], [7.672, 0.173, 7.202], [6.638, 5.975, 12.201], [0.144, 10.117, 7.41], [0.609, 8.67, 5.241], [5.844, 3.1, 6.54], [0.024, 8.908, 8.49], [0.727, 7.261, 6.042], [7.322, 1.73, 5.016], [10.108, 6.648, 11.548], [0.314, 9.086, 14.512], [3.092, 7.531, 10.133], [1.306, 0.767, 5.485], [0.179, 10.134, 5.779], [5.583, 6.686, 13.21], [0.671, 2.4, 7.458], [10.013, 5.149, 12.236], [3.73, 6.478, 6.308], [7.495, 7.1, 5.282], [4.96, 1.139, 9.578], [7.357, 3.101, 5.923], [7.16, 5.277, 18.933], [1.652, 2.683, 17.844], [7.328, 7.194, 22.556], [0.233, 3.7, 18.723], [6.723, 4.292, 16.714], [8.475, 1.944, 22.984], [4.77, 5.523, 19.397], [8.802, 3.695, 21.171], [0.213, 7.906, 16.93], [10.434, 8.994, 19.306], [3.225, 5.44, 22.981], [0.828, 3.691, 20.978], [0.789, 8.943, 22.936], [6.103, 0.366, 18.764], [1.488, 0.924, 16.882], [8.477, 8.942, 22.984], [5.723, 3.827, 18.657], [6.076, 3.696, 20.971], [4.545, 0.907, 15.229], [3.059, 5.769, 16.834], [3.653, 8.979, 17.695], [7.328, 3.694, 22.557], [3.231, 8.948, 22.98], [6.035, 8.945, 22.925], [4.667, 8.946, 21.45], [9.89, 0.456, 16.974], [9.919, 8.944, 21.462], [3.23, 1.944, 22.98], [9.018, 2.478, 14.726], [3.547, 3.694, 21.163], [7.985, 8.862, 15.773], [9.376, 3.794, 17.236], [2.612, 7.467, 18.434], [3.551, 7.195, 21.171], [9.836, 1.93, 19.306], [4.667, 1.946, 21.45], [7.331, 0.193, 22.557], [0.786, 1.946, 22.938], [9.918, 1.945, 21.463], [2.08, 3.693, 22.56], [9.024, 9.073, 17.406], [5.414, 10.181, 11.764], [8.8, 7.197, 21.165], [6.03, 5.445, 22.928], [2.08, 7.194, 22.561], [6.077, 7.193, 20.969], [0.83, 7.197, 20.977], [5.09, 8.985, 19.278], [3.55, 0.197, 21.164], [5.124, 10.302, 17.046], [9.888, 5.57, 19.277], [2.085, 0.194, 22.562], [2.469, 4.217, 15.746], [6.033, 7.03, 18.866], [8.535, 0.086, 13.532], [8.011, 10.238, 18.683], [5.05, 1.972, 19.312], [0.783, 5.448, 22.929], [7.352, 1.914, 17.86], [8.473, 5.447, 22.98], [4.664, 5.444, 21.452], [8.314, 5.456, 17.275], [6.034, 1.947, 22.924], [4.138, 4.066, 17.505], [1.491, 5.312, 18.019], [7.552, 2.648, 15.911], [7.914, 7.441, 18.016], [8.803, 0.194, 21.171], [0.829, 0.193, 20.981], [6.078, 0.193, 20.971], [0.758, 7.07, 18.848], [9.914, 5.447, 21.456], [9.71, 9.286, 12.644], [6.497, 1.092, 15.135], [4.807, 7.218, 17.226], [9.946, 0.675, 14.762], [6.52, 5.67, 10.623], [7.589, 7.472, 15.216], [9.033, 7.444, 12.456], [7.026, 9.734, 14.308], [2.108, 3.075, 14.226], [1.233, 1.475, 15.002], [2.302, 9.519, 16.175], [1.076, 10.098, 19.542], [8.004, 1.991, 13.041], [8.324, 5.735, 13.293], [2.201, 7.062, 15.492], [8.816, 1.18, 18.348], [2.975, 3.18, 16.907], [8.299, 6.123, 15.344], [6.658, 3.408, 13.642], [9.701, 10.464, 11.078], [7.352, 1.352, 11.043], [1.674, 3.576, 12.26], [0.069, 3.708, 11.983], [3.384, 1.673, 16.585]]}, "structure_after_r2SCAN": {"cell_angstrom": [10.5, 10.5, 28.0], "elements": "O O O O Si O Si O O O O O Si O O Si Si Si O Si Si O O O Si O Si O O Si O O O Si O O O O O Si Si O O Si O O O O O Si Si O O O O O O Si Si O Si O O O Si Si O O Si O O Si O O Hf Hf O O O O O O O O O Hf Hf O Hf O Hf Hf Hf Hf O O Hf O Hf O O O O O O O O Hf Hf O Hf Hf Hf O O O Hf O O O O O O Hf O Hf O O O O O O Hf Hf O O O Hf O O O O Hf Hf Mg O O Mg Be Be O Mg Mg O O Be Mg Mg O Be Be O O O O O Be O", "tags": "101100001101111010111001000011101101111100010001011101000000111001010010112112121122211212111222212212111212222211222221211211111212212111122212111111111111111111111111", "positions_angstrom": [[2.619, 9.607, 11.706], [8.443, 6.073, 7.557], [4.03, 3.767, 11.809], [4.141, 10.04, 13.908], [9.724, 2.888, 8.039], [2.887, 0.908, 7.743], [4.263, 3.494, 6.711], [10.034, 6.24, 5.547], [0.912, 9.184, 9.777], [1.366, 10.581, 18.42], [4.219, 4.968, 6.044], [9.833, 6.579, 9.938], [3.496, 1.826, 8.975], [2.588, 5.052, 10.033], [0.968, 7.473, 11.777], [7.697, 0.242, 5.568], [4.057, 9.401, 12.398], [8.454, 5.959, 5.924], [4.29, 7.802, 12.374], [0.542, 8.695, 15.482], [2.599, 3.746, 10.99], [3.634, 6.554, 7.906], [2.22, 6.694, 5.742], [9.202, 2.77, 11.721], [1.938, 1.7, 6.657], [7.77, 4.581, 5.334], [6.352, 8.117, 5.828], [4.83, 7.526, 5.684], [7.671, 5.154, 9.929], [5.994, 0.436, 10.429], [3.603, 2.885, 14.133], [3.028, 2.708, 5.955], [8.911, 8.836, 8.736], [8.921, 5.547, 9.023], [8.655, 2.882, 6.851], [9.188, 1.895, 9.181], [5.079, 5.966, 10.026], [4.438, 5.541, 13.756], [2.515, 2.325, 10.177], [8.895, 1.504, 10.703], [7.491, 9.409, 8.211], [9.236, 10.458, 5.125], [0.541, 7.594, 7.642], [1.872, 8.434, 10.822], [6.641, 9.567, 5.096], [3.904, 3.24, 8.303], [10.012, 4.357, 8.673], [6.671, 9.804, 9.538], [6.643, 8.289, 7.411], [3.626, 6.243, 9.494], [4.576, 3.951, 13.325], [6.084, 7.819, 14.067], [7.672, 0.173, 7.202], [6.484, 6.046, 12.209], [0.144, 10.117, 7.41], [0.609, 8.67, 5.241], [5.844, 3.1, 6.54], [0.024, 8.908, 8.49], [0.727, 7.261, 6.042], [7.322, 1.73, 5.016], [10.016, 6.762, 11.537], [-0.36, 9.421, 14.397], [2.997, 7.629, 10.054], [1.306, 0.767, 5.485], [0.179, 10.134, 5.779], [5.315, 6.771, 13.078], [0.671, 2.4, 7.458], [9.787, 5.316, 12.311], [3.73, 6.478, 6.308], [7.495, 7.1, 5.282], [4.788, 1.118, 9.626], [7.357, 3.101, 5.923], [6.379, 5.645, 18.836], [0.925, 3.025, 17.683], [6.469, 7.561, 22.398], [-0.499, 4.035, 18.557], [6.054, 4.714, 16.544], [7.617, 2.312, 22.826], [3.967, 5.866, 19.232], [7.943, 4.063, 21.013], [-0.472, 8.361, 16.839], [9.577, 9.344, 19.184], [2.366, 5.808, 22.824], [-0.031, 4.059, 20.82], [-0.07, 9.311, 22.779], [5.285, 0.752, 18.645], [0.772, 1.272, 16.708], [7.618, 9.31, 22.826], [5.02, 4.141, 18.487], [5.217, 4.064, 20.814], [3.922, 1.114, 15.155], [2.323, 6.058, 16.713], [2.865, 9.28, 17.577], [6.469, 4.061, 22.4], [2.372, 9.315, 22.823], [5.176, 9.313, 22.768], [3.808, 9.314, 21.293], [9.154, 0.833, 16.849], [9.06, 9.312, 21.304], [2.372, 2.312, 22.822], [8.403, 2.774, 14.626], [2.688, 4.061, 21.005], [7.392, 9.245, 15.614], [8.633, 4.099, 17.112], [1.855, 7.799, 18.406], [2.693, 7.562, 21.013], [9.026, 2.304, 19.173], [3.808, 2.313, 21.293], [6.472, 0.56, 22.4], [-0.072, 2.313, 22.781], [9.06, 2.312, 21.305], [1.222, 4.06, 22.403], [8.274, 9.476, 17.316], [5.338, 10.207, 11.75], [7.941, 7.565, 21.008], [5.172, 5.812, 22.77], [1.222, 7.561, 22.404], [5.219, 7.56, 20.812], [-0.029, 7.564, 20.819], [4.266, 9.334, 19.157], [2.692, 0.564, 21.006], [4.35, 10.606, 16.97], [9.09, 5.924, 19.088], [1.226, 0.561, 22.405], [1.781, 4.522, 15.588], [5.23, 7.369, 18.716], [7.889, 0.377, 13.381], [7.201, 10.676, 18.507], [4.199, 2.338, 19.171], [-0.076, 5.816, 22.772], [6.497, 2.396, 17.812], [7.614, 5.814, 22.823], [3.806, 5.811, 21.295], [7.622, 5.809, 17.23], [5.176, 2.314, 22.767], [3.443, 4.371, 17.336], [0.723, 5.665, 17.878], [6.884, 3.04, 15.713], [7.098, 7.834, 17.864], [7.945, 0.561, 21.014], [-0.03, 0.56, 20.824], [5.22, 0.561, 20.814], [-0.001, 7.434, 18.695], [9.056, 5.815, 21.299], [9.148, 9.536, 12.613], [5.843, 1.374, 15.217], [3.998, 7.568, 17.076], [9.263, 0.958, 14.632], [6.424, 5.699, 10.612], [7.16, 7.807, 15.124], [8.904, 7.646, 12.31], [6.349, 10.049, 14.148], [1.549, 3.309, 14.088], [0.551, 1.764, 14.822], [1.657, 9.867, 15.981], [0.196, 10.48, 19.373], [7.543, 2.303, 12.856], [8.168, 6.098, 13.314], [1.456, 7.377, 15.417], [7.966, 1.613, 18.224], [2.289, 3.477, 16.743], [7.944, 6.506, 15.336], [6.103, 3.507, 13.646], [9.533, 10.651, 11.142], [7.157, 1.501, 10.908], [1.342, 3.699, 12.069], [-0.242, 3.892, 11.894], [2.677, 1.978, 16.414]]}, "run_times": ["melt and quench of 2 cells with the learned potential PET-MAD, 64 runs (168 atoms): 2,767 to 6,503 s each on 4 vCPUs (AMD EPYC, Intel Xeon).", "r²SCAN relaxation, 128 runs (168 atoms): 121 to 727 s each on 16 vCPUs (AMD EPYC, Intel Xeon).", "HSE06 single point, 4 runs (168 atoms): 395 to 955 s each on 16 vCPUs (AMD EPYC, Intel Xeon)."]}